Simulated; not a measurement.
{"formula": "Gd2BiO2", "space_group": "I4/mmm", "property": "shifts of the vibrations at Γ with pressure", "method": {"name": "harmonic modes at Γ, from force constants by displacements in r²SCAN, in cells with 2% less and more volume, with the shape and atoms relaxed, in the same magnetic order", "program": "The DFT code, with our own scripts for the modes and their slopes", "known_error": "In our only test on a metal, Sb, the slope was nearly twice the measured one, while in 14 insulators without moments, half of 62 measured slopes, all under 10 cm⁻¹ per GPa, were met within 0.4."}, "notes": ["A Grüneisen parameter is −d ln ν/d ln V, and a slope is that times the frequency over the bulk modulus, both at zero pressure and 0 K.", "In our tests, two codes' Grüneisen parameters differed by up to 0.15 for lines above 170 cm⁻¹, and mostly by up to 0.4 for those from 90 to 150, and none under 90 was compared. For a line near 90 cm⁻¹ that pressure softens fast, they were −5.9 and −4.4.", "The magnetic order lowers the symmetry, and so splits some lines. Their means are given.", "The k-points can move a metal's low modes far: in our tests a denser mesh raised one by half in one metal, and made a large imaginary one real in another.", "The vibrations are calculated without spin–orbit coupling, which can shift them with such heavy atoms.", "The remaining notes are on the crystal's structure and ground state.", "Without a U, r²SCAN can turn an insulating oxide or halide with moments into a metal.", "r²SCAN can choose the wrong magnetic order in a metal."], "caution": "Some of these results are doubtful; see the notes after them.", "structure": {"cell": {"a": 3.908, "c": 13.643}, "sites": [["Gd", "4e", 0, 0, 0.3335], ["Bi", "2a", 0, 0, 0], ["O", "4d", 0, 0.5, 0.25]], "relaxed_in": "r²SCAN", "starting_structure": "a calculated one from the Materials Project"}, "values": {"highest_mode_slope_cm-1_per_GPa": 6.3, "highest_mode_gruneisen_parameter": 0.88, "least_gruneisen_parameter_of_modes_from_50_cm-1": 0.7, "modes": [{"frequency_cm-1": 55, "symmetry": "Eu", "allowed_in": "infrared", "gruneisen_parameter": 4.0, "slope_cm-1_per_GPa": 3.1, "kinetic_energy_and_motion": "Bi 62%, Gd 35%"}, {"frequency_cm-1": 96, "symmetry": "A2u", "allowed_in": "infrared", "gruneisen_parameter": 2.3, "slope_cm-1_per_GPa": 3.0, "kinetic_energy_and_motion": "Bi 62%, Gd 37%"}, {"frequency_cm-1": 119, "symmetry": "Eg", "allowed_in": "Raman", "gruneisen_parameter": 0.7, "slope_cm-1_per_GPa": 1.1, "kinetic_energy_and_motion": "Gd 99%"}, {"frequency_cm-1": 188, "symmetry": "A1g", "allowed_in": "Raman", "gruneisen_parameter": 0.88, "slope_cm-1_per_GPa": 2.3, "kinetic_energy_and_motion": "Gd 100%"}, {"frequency_cm-1": 344, "symmetry": "B1g", "allowed_in": "Raman", "gruneisen_parameter": 0.77, "slope_cm-1_per_GPa": 3.7, "kinetic_energy_and_motion": "O 100%; stretches Gd–O"}, {"frequency_cm-1": 359, "symmetry": "Eu", "allowed_in": "infrared", "gruneisen_parameter": 1.13, "slope_cm-1_per_GPa": 5.7, "kinetic_energy_and_motion": "O 92%; stretches Gd–O"}, {"frequency_cm-1": 431, "symmetry": "A2u", "allowed_in": "infrared", "gruneisen_parameter": 0.78, "slope_cm-1_per_GPa": 4.8, "kinetic_energy_and_motion": "O 93%; stretches Gd–O"}, {"frequency_cm-1": 509, "symmetry": "Eg", "allowed_in": "Raman", "gruneisen_parameter": 0.88, "slope_cm-1_per_GPa": 6.3, "kinetic_energy_and_motion": "O 99%; stretches Gd–O"}], "bulk_modulus_GPa": 71, "percent_change_of_axes_for_1_percent_of_volume": {"a": 0.27, "c": 0.46}}, "ground_state": {"method": "r²SCAN", "program": "dft", "energy_above_hull_meV_per_atom": 0, "magnetic_order": "antiferromagnetic"}, "notes_on_the_results": {"notes": ["If it's really a metal, free electrons largely hide the infrared lines.", "A separate calculation of its harmonic spectrum, by frozen waves, found no imaginary mode at its own wavevectors."]}, "run_times": {"this_property": ["r²SCAN relaxation in a fixed cell, 6 runs (10 atoms, 480 k-points, spin-polarised): from 17 s (1 step) to 27 s (3 steps) on 16 vCPUs (AMD EPYC), summing to 2.2 min.", "r²SCAN finite-difference Γ-point phonons with their ground state, 3 runs (10 atoms, 480 k-points, spin-polarised): 11 to 13 min each on 16 vCPUs (AMD EPYC), summing to 35 min.", "Together these used 9.9 vCPU-hours."]}}